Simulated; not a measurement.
{"formula": "K3Sb", "space_group": "Fm-3m", "property": "effective masses", "method": {"name": "r²SCAN+rVV10 without spin–orbit coupling or phonons, as the bare bands' conductivity masses, averaged over each edge's carriers at 300 K", "program": "The DFT code and BoltzTraP2 26.3.1", "known_error": "We have no test on bands as narrow as its holes', whose masses depend strongly on the functional, and whose real carriers often hop as small polarons, while in our tests the electrons' masses of 12 semiconductors were 8% off HSE06's."}, "notes": ["The distance to the next band is the least at one k-point, among the states within 0.1 eV of the edge.", "Spin–orbit coupling on its heavy atoms can change the masses markedly.", "Spin–orbit coupling splits a degenerate valence top, and in our tests on nine cubic crystals made the holes' density-of-states mass 1.8 times lighter.", "The remaining notes are on the crystal's structure and ground state.", "The gap in r²SCAN+rVV10 is typically 20 to 30% too narrow, by our tests.", "With spin–orbit coupling a gap in r²SCAN+rVV10 is usually too narrow, so it needn't be nearer the real one than the gap without."], "values": {"electron_mass_mₑ": 0.18, "electron_density_of_states_mass_mₑ": 0.17, "effective_density_of_conduction_states_at_300_K_per_cm3": 1.8e+18, "conduction_bottom_at": "Γ", "distance_to_the_next_conduction_band_eV": 1.73, "hole_mass_mₑ": 4.3, "hole_density_of_states_mass_mₑ": 16, "effective_density_of_valence_states_at_300_K_per_cm3": 1.6e+21, "valence_top_at": "Γ", "distance_to_the_next_valence_band_eV": 0.0}, "structure": {"cell": {"a": 8.382}, "sites": [["K", "4a", 0, 0, 0], ["K", "8c", 0.25, 0.25, 0.25], ["Sb", "4b", 0.5, 0.5, 0.5]], "relaxed_in": "r²SCAN+rVV10", "starting_structure": "a measured one from the Crystallography Open Database"}, "ground_state": {"method": "r²SCAN+rVV10", "program": "dft", "energy_above_hull_meV_per_atom": 0, "magnetic_order": "none"}, "notes_on_the_results": {"notes": ["Three bands meet at the valence top."]}, "run_times": {"this_property": ["r²SCAN+rVV10 single point with band energies, 5 runs (4 atoms, 4×4×4 k-mesh): from 5 s (bands at 1 k-point) to 11 s (bands at 112 k-points) on 4 vCPUs (AMD EPYC), summing to 41 s.", "r²SCAN+rVV10 single point with band energies, 2 runs (4 atoms, 4×4×4 k-mesh, bands at 320 k-points): 6 to 8 s each on 16 vCPUs (AMD EPYC).", "BoltzTraP2, band interpolation and Boltzmann transport (4 atoms, 4 bands, 396 irreducible k-points): 13 s on 4 vCPUs (Intel Xeon).", "Together these used 7.3 vCPU-minutes."]}}